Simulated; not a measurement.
{"formula": "Ag2BeSnTe4", "space_group": "I-42m", "property": "Raman spectrum", "method": {"name": "harmonic modes at Γ, from force constants by displacements in r²SCAN+rVV10", "program": "The DFT code, with our own scripts for the modes and their symmetries", "known_error": "In our tests on 8 metals, half of 23 measured Raman lines were met within 2.1%, but three were 13 to 15% off."}, "notes": ["Only a few kinds of bond are examined in naming a mode's motion, so it may also stretch others.", "The lines' areas aren't calculated.", "The k-points can move a metal's low modes far: in our tests a denser mesh raised one by half in one metal, and made a large imaginary one real in another.", "The values leave out spin–orbit coupling.", "The remaining notes are on the crystal's structure and ground state.", "r²SCAN+rVV10 puts Cu's and Ag's filled d levels too high, so such a compound's gap is typically 0.6 to 1.1 eV too narrow, and can close."], "caution": "Some of these results are doubtful; see the notes after them.", "structure": {"cell": {"a": 6.051, "c": 13.025}, "sites": [["Ag", "4d", 0, 0.5, 0.25], ["Be", "2a", 0, 0, 0], ["Sn", "2b", 0, 0, 0.5], ["Te", "8i", 0.226, 0.226, 0.1182]], "relaxed_in": "r²SCAN+rVV10", "starting_structure": "a calculated one, made by putting other elements into a structure from the Materials Project or the Crystallography Open Database and relaxing it with the learned potential PET-OMat"}, "values": {"lines_allowed_by_symmetry": 14, "strongest_line_cm-1": null, "strongest_line_percent_of_area": null, "strongest_line_efficiency_1e-9_per_cm_per_sr": null, "total_efficiency_1e-9_per_cm_per_sr": null, "lines": [{"frequency_cm-1": 35, "symmetry": "E", "kinetic_energy_and_motion": "Te 47%, Ag 32%, Sn 20%"}, {"frequency_cm-1": 40, "symmetry": "B1", "kinetic_energy_and_motion": "Ag 65%, Te 35%"}, {"frequency_cm-1": 60, "symmetry": "E", "kinetic_energy_and_motion": "Ag 63%, Te 34%"}, {"frequency_cm-1": 70, "symmetry": "B2", "kinetic_energy_and_motion": "Te 62%, Sn 31%"}, {"frequency_cm-1": 121, "symmetry": "A1", "kinetic_energy_and_motion": "Te 100%"}, {"frequency_cm-1": 125, "symmetry": "B2", "kinetic_energy_and_motion": "Ag 71%, Te 28%"}, {"frequency_cm-1": 125, "symmetry": "E", "kinetic_energy_and_motion": "Te 52%, Ag 42%"}, {"frequency_cm-1": 135, "symmetry": "E", "kinetic_energy_and_motion": "Te 62%, Ag 38%"}, {"frequency_cm-1": 141, "symmetry": "A1", "kinetic_energy_and_motion": "Te 100%"}, {"frequency_cm-1": 164, "symmetry": "B1", "kinetic_energy_and_motion": "Te 65%, Ag 35%"}, {"frequency_cm-1": 171, "symmetry": "E", "kinetic_energy_and_motion": "Sn 59%, Te 41%"}, {"frequency_cm-1": 173, "symmetry": "B2", "kinetic_energy_and_motion": "Sn 53%, Te 46%"}, {"frequency_cm-1": 372, "symmetry": "E", "kinetic_energy_and_motion": "Be 96%; stretches Be–Te"}, {"frequency_cm-1": 454, "symmetry": "B2", "kinetic_energy_and_motion": "Be 95%; stretches Be–Te"}], "optical_modes_by_where_symmetry_allows_them": {"Raman": "2A1 + 2B1", "Raman and infrared": "4B2 + 6E", "neither Raman nor infrared": "A2"}}, "ground_state": {"method": "r²SCAN+rVV10", "program": "dft", "energy_above_hull_meV_per_atom": 59, "magnetic_order": "none"}, "notes_on_the_results": {"notes": ["In r²SCAN+rVV10 the crystal has no gap, so any laser would be in resonance.", "A separate calculation of its harmonic spectrum, by frozen waves, found no imaginary mode at its own wavevectors."]}, "run_times": {"this_property": ["r²SCAN+rVV10 finite-difference Γ-point phonons with their ground state (8 atoms, 392 k-points): 3.4 min on 16 vCPUs (AMD EPYC)."]}}